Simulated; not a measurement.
{"material": "amorphous SiO₂/largely crystalline HfO₂ with an oxide layer of 75% Sc and 25% Bi", "family": "dipole layers between amorphous silica and largely crystalline hafnia", "design": {"dopant": "Bi", "codopant": "Sc", "share": 75}, "added_cations_1e14_per_cm2": {"Bi": 1.81, "Sc": 5.44}, "method": "Learned potentials made this structure. NEP89 quenched the two films, and PET-MAD relaxed them, and then, with every mass set to 25 u, melted the middle of the stack at 5000 K, held it at 3200 K for 4.5 ps, cooled it to 1400 K in 9 ps and then to 100 K, and relaxed it. r²SCAN at 500 eV (PAW, Γ point, dipole correction) then relaxed it for up to 12 steps, towards 0.12 eV/Å. Atoms tagged 0 stayed where the potentials put them, and those tagged 2 moved as one body. The undoped stacks' and crystalline oxides' values were calculated beforehand in the DFT code, with the same PAW files. A threshold shift is the vacuum step of a blank, which is the same stack with a layer of HfO₂, less this stack's.", "check_against_measurements": "This method missed its check: for six elements, differences between mean shifts were 0.32 V off, where 0.25 was allowed and predicting no change gives 0.44. That supports a large change's direction, and not its size. The other quantities are unchecked. No measured shift was compared for Bi. Measured with Sc alone, in other stacks: −0.05 V for a whole film of its oxide, with fixed charge taken out (Adachi et al., ECS Transactions 11(4), 157, 2007).", "limits": "There is no silicon channel, gate metal or fixed charge, and the layer was put at the interface by hand. The potentials have no explicit long-range electrostatics. PET-MAD's energies favour large dipoles more than r²SCAN's do, so it probably exaggerates differences between layers. The slab's free faces can set its gap. The melt's height is fixed by an assumed volume for each oxide, which the added thickness mostly repeats.", "note": "This is one small glass. Its step scatters from glass to glass by 0.6 to 1.2 V, depending on the layer, so only the mean of many is a prediction. A state's shares are as the DFT code divides it among the atoms, and another division would give other shares.", "zero_of_the_shifts": "The blank only adds HfO₂ to HfO₂, which should shift nothing, yet its vacuum step lies 0.26 ± 0.05 V from that of the stack with no layer, for an unknown cause. So the zero of these shifts is unsure by about that much, and those from the blank were mostly more negative than the measured ones.", "threshold_shift_of_all_cells_V": {"mean": -0.292, "standard_error": 0.066, "cells": 126, "mean_from_the_stack_with_no_layer": -0.022}, "r2SCAN": {"vacuum_step_hafnia_less_silica_eV": -1.61, "slab_gap_eV": 4.118, "highest_filled_state_shares": {"O": 0.96, "Si": 0.04, "Hf": 0.0, "Sc": 0.0, "Bi": 0.0}, "lowest_empty_state_shares": {"O": 0.43, "Si": 0.01, "Hf": 0.1, "Sc": 0.14, "Bi": 0.32}, "threshold_shift_V": 0.876, "largest_force_left_eV_per_angstrom": 0.108, "dopants": {"Bi": {"effective_coordination_number": 3.09, "oxygen_bond_angstrom": 2.156, "share_of_its_oxygens_on_Si": 0.5, "share_of_its_oxygens_on_Hf": 0.5}, "Sc": {"effective_coordination_number": 4.34, "oxygen_bond_angstrom": 2.048, "share_of_its_oxygens_on_Si": 0.65, "share_of_its_oxygens_on_Hf": 0.43}}, "Si_O_Si_bridges": 39, "oxygens_on_one_Si": 19, "O_O_bonds": 0}, "structure_from_the_learned_potentials": {"cell_angstrom": [10.5, 10.5, 29.0], "elements": "O O Si O O O O O O O Si O O O Si Si O O Si Si O O Si Si O O Si O Si Si O Si Si Si Si Si O Si Si O Si O Si O O O O O Si O O O O O O Si O O O O O O O Si O O Si O O O O O O Hf Hf Hf O O O Hf O O O O O Hf O O O Hf Hf Hf O O O Hf O O O O O Hf O O O O O O O Hf O O O O Hf O Hf O O Hf Hf O O O Hf O O O O O Hf O Hf Hf Hf Hf O Hf O O O Hf O Hf Sc Sc Sc O Sc Sc O Sc Bi O O O O O Bi O O O O O", "tags": "10100010110100101111011010000011100011111111101011110000100000100001011122112221211122111112122221211212212122121111121221112222222111121112222111111111111111111111", "positions_angstrom": [[8.425, 8.91, 10.008], [10.096, 2.97, 6.064], [1.58, 10.216, 11.259], [10.276, 7.886, 8.188], [8.275, 9.634, 7.544], [0.673, 5.413, 7.306], [8.334, 4.896, 10.37], [6.567, 9.819, 5.399], [1.259, 6.451, 9.746], [3.196, 10.437, 11.27], [7.968, 6.648, 6.413], [7.634, 7.829, 16.573], [10.433, 0.871, 7.609], [6.603, 4.826, 8.405], [5.076, 7.339, 13.464], [10.237, 1.318, 6.054], [3.406, 5.854, 10.957], [8.451, 4.9, 13.783], [4.404, 0.337, 12.287], [2.022, 5.073, 10.218], [8.426, 7.992, 5.558], [2.912, 3.464, 10.903], [9.471, 3.838, 14.428], [3.906, 7.888, 7.963], [5.751, 2.035, 15.14], [9.047, 0.356, 5.43], [1.273, 0.52, 8.44], [5.052, 3.951, 6.584], [8.095, 9.594, 5.931], [8.754, 8.41, 8.496], [0.097, 4.72, 15.253], [4.531, 7.069, 10.659], [2.979, 2.961, 9.342], [2.573, 0.771, 5.9], [4.541, 2.48, 7.035], [5.128, 10.182, 6.065], [3.915, 10.453, 13.824], [0.326, 6.271, 15.742], [9.988, 1.724, 12.153], [5.999, 6.426, 10.387], [6.719, 4.986, 10.037], [4.676, 7.923, 12.019], [5.555, 5.476, 16.985], [2.548, 4.42, 8.779], [6.6, 7.658, 13.946], [2.347, 10.496, 7.336], [4.463, 1.964, 12.574], [4.578, 6.407, 7.815], [9.612, 3.919, 10.091], [0.553, 4.357, 10.704], [5.919, 3.916, 10.935], [9.32, 2.452, 10.83], [7.896, 7.128, 7.982], [5.435, 1.147, 6.746], [3.135, 2.264, 6.239], [9.962, 4.317, 7.027], [8.996, 0.395, 12.378], [4.354, 2.448, 8.641], [2.32, 7.533, 7.725], [6.473, 6.124, 6.056], [8.878, 5.3, 6.303], [1.109, 0.936, 5.219], [4.136, 8.189, 9.542], [0.96, 6.769, 8.2], [9.624, 3.639, 8.473], [4.681, 8.892, 6.95], [5.628, 5.337, 7.207], [1.818, 1.893, 9.083], [3.78, 10.468, 5.14], [0.957, 1.11, 11.878], [1.87, 6.639, 15.557], [1.084, 10.039, 9.7], [5.817, 5.647, 21.849], [7.072, 2.145, 23.43], [3.92, 1.931, 14.626], [6.215, 2.122, 19.793], [8.54, 5.649, 22.035], [5.818, 2.146, 21.848], [5.78, 0.396, 23.805], [7.063, 5.498, 20.049], [5.778, 7.402, 23.805], [2.823, 9.067, 17.508], [9.807, 7.222, 14.824], [7.21, 7.669, 19.48], [0.525, 3.898, 23.797], [9.656, 7.397, 22.323], [1.991, 0.137, 19.562], [9.87, 7.451, 20.177], [2.516, 2.33, 18.556], [3.555, 0.443, 18.214], [8.786, 0.651, 18.375], [7.074, 9.144, 23.43], [4.665, 0.425, 20.133], [3.292, 2.148, 22.044], [5.82, 9.142, 21.847], [9.655, 3.897, 22.322], [0.526, 0.397, 23.797], [10.348, 1.738, 18.031], [8.542, 9.146, 22.036], [5.102, 2.16, 18.047], [7.313, 3.693, 20.495], [4.404, 7.4, 22.335], [6.885, 4.992, 16.206], [8.222, 7.395, 23.853], [2.967, 3.897, 23.857], [4.526, 7.694, 20.072], [5.779, 3.9, 23.805], [2.423, 5.324, 18.624], [8.219, 3.897, 23.849], [1.817, 9.146, 23.43], [0.175, 3.882, 20.041], [0.525, 7.397, 23.797], [4.569, 3.614, 20.276], [3.286, 3.775, 14.128], [7.087, 2.598, 16.454], [4.353, 4.4, 16.564], [0.84, 1.99, 19.667], [0.568, 5.641, 21.841], [3.271, 0.795, 16.202], [1.818, 5.645, 23.429], [7.074, 5.647, 23.43], [7.27, 0.294, 19.761], [5.34, 9.671, 17.891], [1.0, 8.983, 12.11], [9.655, 0.398, 22.324], [3.29, 9.15, 22.044], [2.966, 0.398, 23.859], [3.291, 5.649, 22.043], [0.565, 2.145, 21.842], [8.221, 0.396, 23.852], [4.406, 0.398, 22.336], [9.952, 0.439, 20.23], [8.76, 7.478, 18.203], [0.663, 9.155, 19.751], [5.92, 9.198, 19.778], [4.406, 3.9, 22.333], [9.738, 9.257, 18.233], [3.772, 3.822, 18.516], [8.713, 2.912, 15.51], [0.567, 9.142, 21.842], [8.538, 2.146, 22.036], [1.819, 2.147, 23.429], [2.964, 7.397, 23.858], [0.523, 5.756, 19.472], [2.785, 9.317, 15.416], [3.38, 7.345, 18.452], [10.314, 9.01, 13.631], [5.692, 5.194, 18.58], [3.486, 5.611, 15.025], [4.388, 4.015, 12.181], [7.702, 2.428, 18.344], [7.821, 6.39, 14.847], [6.319, 9.424, 15.991], [7.668, 0.476, 16.621], [1.756, 7.505, 19.615], [3.96, 7.817, 14.531], [4.778, 6.856, 16.787], [4.883, 5.703, 13.466], [7.584, 0.27, 10.662], [8.759, 5.585, 18.996], [10.447, 6.461, 17.357], [0.982, 9.668, 14.872], [10.116, 2.79, 13.354], [5.872, 10.347, 11.809]]}, "structure_after_r2SCAN": {"cell_angstrom": [10.5, 10.5, 29.0], "elements": "O O Si O O O O O O O Si O O O Si Si O O Si Si O O Si Si O O Si O Si Si O Si Si Si Si Si O Si Si O Si O Si O O O O O Si O O O O O O Si O O O O O O O Si O O Si O O O O O O Hf Hf Hf O O O Hf O O O O O Hf O O O Hf Hf Hf O O O Hf O O O O O Hf O O O O O O O Hf O O O O Hf O Hf O O Hf Hf O O O Hf O O O O O Hf O Hf Hf Hf Hf O Hf O O O Hf O Hf Sc Sc Sc O Sc Sc O Sc Bi O O O O O Bi O O O O O", "tags": "10100010110100101111011010000011100011111111101011110000100000100001011122112221211122111112122221211212212122121111121221112222222111121112222111111111111111111111", "positions_angstrom": [[8.442, 8.888, 10.014], [10.096, 2.97, 6.064], [1.697, 10.151, 11.202], [10.276, 7.886, 8.188], [8.275, 9.634, 7.544], [0.673, 5.413, 7.306], [8.353, 4.855, 10.378], [6.567, 9.819, 5.399], [1.267, 6.446, 9.743], [3.31, 10.394, 11.157], [7.968, 6.648, 6.413], [7.759, 7.698, 16.444], [10.433, 0.871, 7.609], [6.603, 4.826, 8.405], [5.184, 7.282, 13.405], [10.237, 1.318, 6.054], [3.418, 5.831, 10.936], [8.581, 4.773, 13.661], [4.483, 0.279, 12.218], [2.035, 5.067, 10.203], [8.426, 7.992, 5.558], [2.917, 3.443, 10.89], [9.601, 3.738, 14.343], [3.906, 7.888, 7.963], [5.846, 1.91, 15.03], [9.047, 0.356, 5.43], [1.273, 0.52, 8.44], [5.052, 3.951, 6.584], [8.095, 9.594, 5.931], [8.754, 8.41, 8.496], [0.205, 4.639, 15.168], [4.547, 7.035, 10.641], [2.975, 2.955, 9.332], [2.573, 0.771, 5.9], [4.541, 2.48, 7.035], [5.128, 10.182, 6.065], [3.956, 10.387, 13.736], [0.446, 6.198, 15.604], [10.124, 1.651, 12.108], [6.019, 6.388, 10.402], [6.742, 4.954, 10.03], [4.681, 7.887, 12.003], [5.723, 5.317, 16.874], [2.557, 4.414, 8.764], [6.732, 7.592, 13.803], [2.347, 10.496, 7.336], [4.528, 1.903, 12.504], [4.578, 6.407, 7.815], [9.64, 3.892, 10.093], [0.572, 4.357, 10.697], [5.952, 3.856, 10.893], [9.417, 2.4, 10.813], [7.896, 7.128, 7.982], [5.435, 1.147, 6.746], [3.135, 2.264, 6.239], [9.962, 4.317, 7.027], [9.138, 0.322, 12.354], [4.354, 2.448, 8.641], [2.32, 7.533, 7.725], [6.473, 6.124, 6.056], [8.878, 5.3, 6.303], [1.109, 0.936, 5.219], [4.152, 8.166, 9.54], [0.96, 6.769, 8.2], [9.624, 3.639, 8.473], [4.681, 8.892, 6.95], [5.628, 5.337, 7.207], [1.806, 1.896, 9.076], [3.78, 10.468, 5.14], [1.087, 1.039, 11.833], [1.987, 6.573, 15.407], [1.121, 10.003, 9.672], [6.009, 5.512, 21.72], [7.264, 2.01, 23.301], [4.004, 1.852, 14.558], [6.378, 1.986, 19.659], [8.732, 5.514, 21.906], [6.01, 2.011, 21.719], [5.972, 0.261, 23.676], [7.263, 5.348, 19.928], [5.97, 7.267, 23.675], [2.953, 8.945, 17.402], [9.918, 7.126, 14.685], [7.365, 7.529, 19.332], [0.717, 3.763, 23.667], [9.848, 7.262, 22.194], [2.133, 0.014, 19.45], [10.022, 7.336, 20.049], [2.665, 2.211, 18.458], [3.691, 0.316, 18.112], [8.943, 0.521, 18.225], [7.266, 9.009, 23.301], [4.832, 0.29, 20.013], [3.484, 2.013, 21.915], [6.012, 9.007, 21.717], [9.846, 3.762, 22.193], [0.718, 0.262, 23.668], [10.489, 1.637, 17.897], [8.734, 9.011, 21.907], [5.244, 2.021, 17.924], [7.501, 3.547, 20.364], [4.596, 7.265, 22.205], [7.026, 4.871, 16.039], [8.413, 7.26, 23.724], [3.158, 3.762, 23.727], [4.689, 7.555, 19.943], [5.97, 3.765, 23.676], [2.566, 5.187, 18.495], [8.411, 3.762, 23.719], [2.009, 9.011, 23.301], [0.32, 3.755, 19.946], [0.716, 7.262, 23.668], [4.738, 3.491, 20.15], [3.376, 3.713, 14.071], [7.207, 2.455, 16.326], [4.506, 4.258, 16.456], [0.979, 1.868, 19.53], [0.76, 5.506, 21.711], [3.368, 0.696, 16.121], [2.01, 5.51, 23.3], [7.265, 5.512, 23.3], [7.43, 0.15, 19.607], [5.473, 9.529, 17.776], [1.184, 8.903, 12.066], [9.847, 0.263, 22.195], [3.482, 9.015, 21.915], [3.157, 0.263, 23.73], [3.482, 5.514, 21.914], [0.756, 2.01, 21.713], [8.413, 0.261, 23.722], [4.598, 0.263, 22.206], [10.104, 0.314, 20.091], [8.921, 7.359, 18.059], [0.813, 9.025, 19.619], [6.086, 9.055, 19.651], [4.598, 3.765, 22.204], [9.883, 9.132, 18.093], [3.927, 3.69, 18.4], [8.84, 2.784, 15.396], [0.759, 9.008, 21.713], [8.73, 2.011, 21.907], [2.011, 2.012, 23.299], [3.156, 7.262, 23.728], [0.669, 5.622, 19.347], [2.862, 9.245, 15.322], [3.52, 7.221, 18.332], [10.421, 8.94, 13.525], [5.913, 4.997, 18.45], [3.622, 5.532, 14.973], [4.428, 3.956, 12.138], [7.845, 2.293, 18.205], [7.94, 6.281, 14.69], [6.431, 9.291, 15.87], [7.802, 0.342, 16.483], [1.905, 7.377, 19.492], [4.141, 7.769, 14.537], [4.931, 6.695, 16.714], [4.989, 5.649, 13.41], [7.674, 0.254, 10.671], [8.956, 5.459, 18.87], [10.595, 6.378, 17.218], [1.035, 9.578, 14.823], [10.301, 2.711, 13.298], [5.966, 10.281, 11.8]]}, "run_times": ["melt and quench of 2 cells with the learned potential PET-MAD, 64 runs (164 atoms): 3,296 to 5,388 s each on 4 vCPUs (AMD EPYC).", "r²SCAN relaxation, 126 runs (164 atoms): 92 to 1,962 s each on 16 vCPUs (AMD EPYC, Intel Xeon).", "HSE06 single point, 4 runs (164 atoms): 405 to 858 s each on 16 vCPUs (AMD EPYC, Intel Xeon)."]}